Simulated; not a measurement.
{"molecule": "SiH2(NCO)", "what": "The cross section and rate for the ionisation of dihydrido(isocyanato)silicon by electrons, with its polarisability, in the gas", "formula": "CH2NOSi", "ligands": {"NCO": "isocyanato"}, "about": "Each species is calculated as one molecule in vacuum, in its lowest form found. Molecules are chosen to fill series, and some have never been made.", "series": ["The ions of MH2(NCO), in the gas", "The ions of Si(NCO)X2, in the gas", "The ions of SiH2X, in the gas", "The ions of SiHₙ(NCO), in the gas", "The ions of SiH₃₋ₙ(NCO)ₙ, in the gas"], "method": {"structure": "The lowest form found of the neutral, a doublet, from starts that the learned potential OrbMol-v2 proposed. It was relaxed in ωB97X-D3(BJ), in PySCF.", "cross_section": "The binary-encounter-Bethe (BEB) model of Kim and Rudd (Phys. Rev. A 50, 3954), a formula with no fitted constant, on the binding and kinetic energies of Hartree–Fock orbitals from PySCF 2.15.1. Those are in def2-TZVP. The level with the largest share (96%) of the orbital that ωB97X-D3(BJ)'s ion lacks is moved to ωB97M-V's vertical ionisation energy, as is any that lies above that, and the others keep Hartree–Fock's energies, which are often too deep. The rates depend strongly on those levels, so they're rougher than the peak. It's the total over all the ions that a collision gives, but leaves out excitation followed by autoionisation. Orbitals of like energies are listed together. Atoms beyond Ne have that basis uncontracted, and SBKJC core potentials, after Huo and Kim (Chem. Phys. Lett. 319, 576). Ionisation from those cores is left out.", "on_G₀W₀'s_levels": "The same sum, on ωB97X-D3(BJ)'s orbitals in that basis, with their binding energies from PySCF's G₀W₀ (density-fitted, by analytic continuation), and with no level moved. Each estimates a band of the photoelectron spectrum, without spin–orbit coupling, though beyond about 20 eV a real band often breaks up into satellites. Levels that DFT puts deeper than 40 eV only keep DFT's energies, and are marked so. A level's make-up is Löwdin's, in the free atoms' orbitals. Each spin has levels of its own, which only roughly stand for the ion's multiplets.", "dipole_and_polarisability": "ωB97M-V without its VV10 term, in PySCF, with all electrons in x2c-TZVPPall and diffuse functions. The polarisability is the electronic part alone, from the dipole in small static fields."}, "checks_against_measurements": ["On 13 measured peak cross sections of main-group molecules (etchants, CO2 and halides of Si, Ga, Ge and Sn), BEB on Hartree–Fock's levels is off by a mean of 1.54 Å² (20.6%), and it misses the limits that were set beforehand (20% in values, 50% in their differences, and 85% of those with the right sign). Its mean signed error is -9.8%, and its largest is 3.71 Å². Its differences between related molecules are 38% off, and 10 of the 11 that are clearly not zero have the right sign. On those 13, BEB on G₀W₀'s levels is off by 22.7%, and misses the limits too. On 7 more (alcohols, oxides of nitrogen and C2H2), which are too few to judge, the two are off by 12.5% and 20.6%, or 16.1% and 19.5% with a rough value for SiMe4.", "The rates, and the cross sections away from the peak, aren't checked.", "On 240 measured photoelectron bands up to 20 eV, of 50 small closed-shell molecules with no metal (matched in order), G₀W₀ is off by a mean of 0.24 eV (1.6%) and at most 1.0 eV, which passes the limit of 3% that was set beforehand. On 58 measured first bands of closed shells, many with heavy atoms, G₀W₀ is off by a mean of 0.15 eV (1.3%) and at most 0.5 eV, which passes the limit of 3% that was set beforehand. Radicals' aren't checked.", "On 16 measured polarisabilities (of hydrides, halides, three metallocenes and OsO4), ωB97M-V is off by a mean of 0.31 Å³ (3.6%), which passes the limit of 6% that was set beforehand, as do its trends. It had no case like this one, so this counts as unchecked."], "vertical_ionisation_energy_eV": {"ωB97M-V": 8.46, "PBE0-D3(BJ)": 8.65, "r²SCAN-D4": 8.66, "B2GP-PLYP-D3(BJ)": 8.54, "CCSD(T)": 8.55}, "Hartree–Fock_orbitals_[binding_eV,kinetic_eV,electrons]": [[9.4, 20.7, 1, "moved to the ionisation energy"], [12.1, 42.5, 2], [12.7, 49.0, 1], [13.3, 44.5, 1], [14.2, 23.7, 2], [16.4, 21.5, 1], [17.2, 25.5, 1], [17.8, 45.3, 4], [19.9, 68.0, 2], [22.6, 40.8, 1], [23.0, 36.5, 1], [34.2, 58.9, 2], [40.0, 75.0, 2], [310.5, 435.9, 2], [424.1, 601.7, 2], [560.9, 794.4, 2]], "BEB_cross_section_Å²": {"10 eV": 0.199, "12 eV": 0.446, "15 eV": 1.11, "20 eV": 2.59, "30 eV": 5.09, "50 eV": 7.2, "70 eV": 7.73, "100 eV": 7.62, "200 eV": 6.16, "500 eV": 3.67, "1000 eV": 2.24}, "its_peak": {"eV": 78, "Å²": 7.76}, "BEB_rate_coefficient_for_Maxwellian_electrons_m³_per_s": {"kT = 2 eV": {"value": 2.6e-16, "with_the_methods'_highest_and_lowest_ionisation_energies": [2.3e-16, 2.6e-16]}, "kT = 3 eV": {"value": 1.7e-15, "with_the_methods'_highest_and_lowest_ionisation_energies": [1.6e-15, 1.7e-15]}, "kT = 5 eV": {"value": 1e-14, "with_the_methods'_highest_and_lowest_ionisation_energies": [9.8e-15, 1e-14]}, "kT = 10 eV": {"value": 5.2e-14, "with_the_methods'_highest_and_lowest_ionisation_energies": [5.1e-14, 5.2e-14]}}, "on_G₀W₀'s_levels": {"G₀W₀_levels_[binding_eV,kinetic_eV,electrons,make-up]": [[8.8, 21.6, 1, "61% Si 3p"], [11.4, 46.7, 2, "46% N 2p, 30% O 2p"], [11.9, 50.9, 1, "54% N 2p, 38% O 2p"], [12.4, 47.2, 1, "46% N 2p, 37% O 2p"], [13.6, 22.9, 2, "42% H 1s, 32% Si 3p"], [15.4, 26.0, 1, "38% H 1s"], [15.9, 29.7, 1, "32% H 1s"], [16.3, 44.4, 4, "37% O 2p, 36% C 2p"], [17.5, 69.6, 2, "66% O 2p, 21% O 2s"], [20.5, 35.4, 2, "48% N 2p, 24% Si 3s"], [29.3, 60.4, 2, "46% N 2s, 26% C 2p"], [34.1, 76.2, 2, "55% O 2s"], [283.6, 435.2, 2, "99% C 1s", "DFT's"], [392.8, 601.2, 2, "99% N 1s", "DFT's"], [524.3, 793.7, 2, "100% O 1s", "DFT's"]], "BEB_cross_section_Å²": {"10 eV": 0.13, "12 eV": 0.397, "15 eV": 1.2, "20 eV": 2.99, "30 eV": 5.74, "50 eV": 8.02, "70 eV": 8.56, "100 eV": 8.39, "200 eV": 6.75, "500 eV": 4.01, "1000 eV": 2.44}, "its_peak": {"eV": 76, "Å²": 8.58}, "BEB_rate_coefficient_for_Maxwellian_electrons_m³_per_s": {"kT = 2 eV": 2.3e-16, "kT = 3 eV": 1.8e-15, "kT = 5 eV": 1.1e-14, "kT = 10 eV": 5.8e-14}, "agreement": "Its first level, at 8.85 eV, is 5% above ωB97M-V's vertical ionisation energy. Its peak is 11% above that on Hartree–Fock's levels, and its rate at kT = 3 eV is 2% above theirs."}, "in_ωB97M-V": {"dipole_moment_D": 1.88, "mean_polarisability_Å³": 8.04}, "atoms_in_ωB97X-D3(BJ)_Å": "Si 0.000 0.000 0.000; H 1.039 -0.599 -0.875; H -1.314 0.054 -0.687; O 1.095 3.467 1.697; C 0.787 2.535 1.068; N 0.475 1.601 0.388", "run_times": ["ωB97X-D3(BJ) relaxations of a neutral species, with its vibrations, and its single points in four functionals and with spin–orbit coupling, and its ions at that structure, its Hartree–Fock orbitals and its dipole in small fields, in PySCF (6 atoms): 315 s on 4 vCPUs (AMD EPYC).", "ωB97X-D3(BJ) single points of a neutral and its cation, with the neutral's Hartree–Fock orbitals and G0W0 levels, in PySCF (6 atoms): 22 s on 4 vCPUs (AMD EPYC)."]}